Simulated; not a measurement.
{"material": "amorphous Ta₆₆Bi₂₁Si₁₃ oxide", "family": "optical oxide films and glasses", "design": {"base": "Ta", "second": "Bi", "second_percent": 21, "third": "Si", "third_percent": 13, "fourth": null, "fourth_percent": 0}, "nominal_atomic_percent": {"Bi": 6.51, "O": 68.99, "Si": 4.03, "Ta": 20.47}, "method": "One cell of this glass, which learned potentials quenched from the melt and DFT then relaxed. One cell's values scatter about the glass's. Springs kept the hot anions from pairing. So fast a quench leaves more disorder than a real glass has, and the composition may really crystallise or unmix. VASP then calculated the cells in r²SCAN+rVV10 at one k-point, without spin. A cell counts as relaxed if no force is over 0.15 eV/Å. A learned potential proposes how the ions follow a strain or a field, and directions in which it slides are pinned. That can leave one cell's modulus a fifth too high. The moduli are Voigt's averages, an upper bound. Neighbours are counted within 1.32 times the cation's usual distance to its three nearest anions, and their means are over the cations. The mean bond length averages each kind of bond's median. The formation energy is from the elements' crystals and molecules, whose runs had their own cutoff and k-meshes, with no correction. The electrons' responses are plain r²SCAN's. The spectrum is of independent electrons on a finer mesh, with the empty bands raised by HSE06's shift. Tauc's line is fitted where α is 30,000 to 200,000 per cm, and no gap is given where it ends well below the cells' lowest transitions. The index is at 633 nm, from ε∞ in a finite field, with that spectrum's dispersion.", "check_against_measurements": {"summary": "Against measurements on dense films and bulk glasses of oxides and oxynitrides, this method's mean error, and its root-mean-square error in a change, were: density 1% low and 5% (45 cases); Young's modulus 18% low and 21% (29 cases); index 1% high and 3% (34 cases); dielectric constant κ 3% low and 37% (76 cases); Tauc gap 13% low and 23% (31 cases, and 1 with no value). Over amorphous materials of all sorts, they were 1% high and 2% for 50 bond lengths, and 1% high and 13% for 53 coordination numbers. No formation energy or thermal conductivity was compared.", "properties": {"density": {"bar": "met", "least_change_taken_as_resolved": "12%"}, "Young's modulus": {"bar": "missed, with an error in a change of 21% (23% among films), against a bar of 11% and 64% for predicting no change", "least_change_taken_as_resolved": "26%"}, "refractive index": {"bar": "missed, with an error in a change of 4.1% among films, against a bar of 3.5% and 19% for predicting no change", "least_change_taken_as_resolved": "7%"}, "dielectric constant κ": {"bar": "missed, with an error in a change of 37% (45% among films), against a bar of 15% and 90% for predicting no change", "least_change_taken_as_resolved": "57%"}, "Tauc gap": {"bar": "missed, with an error in a change of 23%, against a bar of 9% and 39% for predicting no change", "least_change_taken_as_resolved": "26%"}, "mean bond length": {"bar": "missed, with an error in a change of 2.7% among films, against a bar of 2% and 22% for predicting no change", "least_change_taken_as_resolved": "4%"}, "mean coordination number": {"bar": "missed, with an error in a change of 13% (15% among films), against a bar of 10% and 69% for predicting no change", "least_change_taken_as_resolved": "17%"}}}, "atoms_in_the_cell": {"Bi": 6, "O": 67, "Si": 4, "Ta": 20}, "density_g_per_cm3": 7.355, "youngs_modulus_gpa": 76.028, "mean_coordination": 5.5, "mean_bond_length_angstrom": 2.04, "formation_energy_ev_per_atom": -2.756, "bulk_modulus_gpa": 51.928, "shear_modulus_gpa": 30.266, "failures": [], "structure_from_the_learned_potential": {"cubic_cell_side_angstrom": 11.184, "positions_angstrom": {"Bi": [[0.93, 3.644, 3.597], [8.262, 4.692, 9.483], [4.65, 10.566, 8.768], [6.95, 9.766, 4.764], [3.199, 1.47, 1.109], [2.468, 6.493, 6.869]], "O": [[9.981, 8.832, 10.876], [4.3, 5.119, 6.012], [1.535, 8.695, 10.439], [8.917, 6.041, 1.32], [9.6, 6.801, 9.161], [1.029, 5.998, 9.208], [10.734, 6.643, 3.16], [3.278, 0.723, 9.797], [8.681, 8.7, 6.079], [4.425, 9.319, 10.57], [0.875, 1.535, 10.488], [6.728, 10.791, 6.614], [10.042, 4.063, 10.525], [5.579, 7.341, 5.206], [8.039, 2.762, 2.54], [0.91, 1.966, 5.085], [3.297, 4.774, 9.121], [5.86, 4.77, 8.207], [3.267, 6.85, 0.441], [8.41, 1.983, 5.965], [0.166, 8.165, 5.543], [2.996, 1.344, 7.218], [7.454, 6.804, 7.606], [6.142, 0.753, 9.069], [7.683, 2.699, 8.791], [9.576, 9.425, 3.76], [3.775, 5.747, 2.999], [8.697, 0.524, 8.608], [1.502, 4.005, 10.992], [2.763, 7.375, 4.974], [9.596, 1.614, 0.082], [4.389, 3.77, 1.21], [7.416, 0.477, 3.968], [9.98, 3.497, 4.477], [6.456, 5.154, 1.742], [10.747, 8.712, 8.145], [10.846, 4.357, 1.864], [8.06, 7.171, 3.672], [7.89, 8.928, 1.784], [4.504, 9.458, 3.966], [9.525, 4.239, 7.797], [3.14, 0.817, 3.437], [3.435, 2.915, 4.915], [7.107, 2.795, 0.044], [9.445, 6.243, 5.822], [0.821, 10.162, 3.229], [5.811, 3.133, 3.678], [0.115, 6.633, 0.524], [1.369, 3.255, 8.504], [7.259, 7.463, 11.095], [0.715, 4.88, 6.055], [7.857, 9.146, 9.039], [2.335, 10.511, 5.357], [5.76, 2.214, 6.572], [2.231, 8.642, 7.383], [6.8, 4.72, 5.671], [10.096, 0.814, 3.443], [2.903, 10.503, 1.382], [10.876, 10.732, 5.618], [2.857, 8.355, 2.452], [7.498, 10.904, 11.131], [5.323, 1.378, 1.581], [0.951, 2.247, 1.97], [5.452, 7.409, 2.119], [0.855, 11.165, 8.016], [5.271, 5.722, 10.559], [4.527, 6.831, 8.041]], "Si": [[4.729, 5.53, 9.078], [1.733, 4.527, 9.493], [10.677, 10.597, 4.028], [10.452, 5.917, 1.718]], "Ta": [[8.144, 9.114, 11.088], [5.218, 3.5, 5.374], [8.797, 8.11, 7.886], [7.351, 1.249, 7.403], [11.096, 2.884, 0.35], [0.014, 7.497, 10.053], [7.376, 7.037, 1.892], [10.125, 4.551, 6.11], [8.655, 1.85, 4.03], [4.605, 5.648, 1.229], [3.016, 8.713, 0.411], [4.185, 7.449, 3.825], [5.981, 6.078, 6.643], [6.228, 2.988, 1.733], [0.729, 9.572, 6.837], [2.555, 1.306, 5.385], [8.028, 1.326, 10.27], [1.772, 1.382, 8.821], [9.806, 7.659, 4.516], [2.738, 10.125, 3.405]]}}, "structure_relaxed_by_dft": {"cubic_cell_side_angstrom": 11.1, "positions_angstrom": {"Bi": [[1.044, 3.73, 3.691], [8.162, 4.734, 9.559], [4.746, 10.528, 8.688], [7.025, 9.696, 4.701], [3.115, 1.454, 1.077], [2.366, 6.409, 6.771]], "O": [[9.854, 8.858, 10.848], [4.26, 5.15, 5.796], [1.536, 8.715, 10.299], [8.881, 5.99, 1.318], [9.434, 6.819, 9.2], [0.941, 5.996, 9.086], [10.687, 6.657, 3.142], [3.357, 0.734, 9.748], [8.523, 8.476, 6.073], [4.47, 9.288, 10.512], [1.045, 1.534, 10.534], [6.904, 10.686, 6.633], [9.978, 4.074, 10.528], [5.561, 7.336, 5.144], [7.998, 2.7, 2.445], [0.892, 1.936, 5.098], [3.175, 4.725, 8.898], [5.714, 4.623, 7.996], [3.235, 6.785, 0.326], [8.664, 2.356, 6.006], [0.08, 8.036, 5.617], [3.037, 1.29, 7.2], [7.34, 6.723, 7.675], [6.219, 0.88, 8.923], [7.786, 2.73, 8.676], [9.341, 9.322, 3.833], [3.655, 5.632, 2.915], [8.791, 0.536, 8.525], [1.529, 4.038, 10.893], [2.641, 7.351, 4.874], [9.642, 1.594, 0.111], [4.336, 3.67, 1.134], [7.457, 0.642, 4.249], [10.003, 3.509, 4.217], [6.393, 5.095, 1.643], [10.576, 8.712, 8.151], [10.914, 4.399, 1.856], [7.95, 7.079, 3.638], [7.684, 8.888, 1.822], [4.409, 9.326, 3.939], [9.479, 4.451, 7.889], [3.088, 0.724, 3.463], [3.409, 2.864, 4.906], [7.11, 2.816, 11.069], [9.291, 5.938, 5.634], [0.721, 9.904, 3.246], [5.755, 3.162, 3.582], [0.149, 6.69, 0.518], [1.237, 3.191, 8.448], [7.193, 7.401, 11.018], [0.586, 4.618, 6.029], [7.605, 9.146, 9.039], [2.218, 10.357, 5.381], [5.861, 2.143, 6.398], [2.161, 8.51, 7.38], [6.782, 4.704, 5.572], [10.032, 0.754, 3.327], [2.772, 10.392, 1.389], [10.696, 10.637, 5.601], [2.825, 8.222, 2.378], [7.44, 10.928, 11.073], [5.335, 1.292, 1.538], [1.063, 2.286, 2.013], [5.345, 7.292, 2.081], [0.85, 11.069, 8.013], [5.202, 5.557, 10.39], [4.461, 6.755, 7.914]], "Si": [[4.639, 5.418, 8.911], [1.628, 4.515, 9.367], [10.508, 10.45, 4.003], [10.43, 5.928, 1.699]], "Ta": [[8.02, 9.116, 11.065], [5.205, 3.484, 5.289], [8.63, 8.105, 7.942], [7.444, 1.303, 7.292], [11.081, 2.91, 0.42], [11.097, 7.542, 9.954], [7.29, 6.931, 1.853], [9.895, 4.236, 6.134], [8.738, 1.952, 3.957], [4.513, 5.571, 1.156], [3.011, 8.669, 0.367], [4.126, 7.324, 3.788], [5.95, 6.06, 6.551], [6.178, 2.912, 1.645], [0.705, 9.514, 6.795], [2.53, 1.24, 5.359], [8.094, 1.355, 10.149], [1.804, 1.365, 8.784], [9.67, 7.464, 4.56], [2.645, 9.95, 3.39]]}}, "run_times": ["melt and quench on the learned potential PET-MAD-S 1.6 (with VASP's single points, to correct its pressure), 6 runs (97 to 103 atoms): 6,307 to 8,198 s each on 4 vCPUs (AMD EPYC).", "r²SCAN+rVV10 relaxation in VASP, 6 runs (97 to 103 atoms): 605 to 1,635 s each on 16 vCPUs (AMD EPYC, Intel Xeon).", "r²SCAN response to a field in VASP, 4 runs (97 to 103 atoms): 1,837 to 3,498 s each on 16 vCPUs (AMD EPYC).", "r²SCAN response to a field in VASP (again, by damped steps, as the Born charges had missed their sum rule), 4 runs (97 to 103 atoms): 3,624 to 5,307 s each on 16 vCPUs (AMD EPYC).", "r²SCAN+rVV10 force constants in VASP, 4 runs (97 to 103 atoms): 642 to 916 s each on 16 vCPUs (AMD EPYC).", "r²SCAN+rVV10 elastic constants in VASP, 6 runs (97 to 103 atoms): 935 to 3,358 s each on 16 vCPUs (AMD EPYC).", "HSE06 levels in VASP, 4 runs (97 to 103 atoms): 301 to 456 s each on 16 vCPUs (AMD EPYC).", "r²SCAN optical spectrum in VASP, 4 runs (97 to 103 atoms): 589 to 1,368 s each on 16 vCPUs (AMD EPYC, Intel Xeon)."]}